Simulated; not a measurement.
{"formula": "LaRh4As3", "space_group": "P4/mmm", "property": "electric field gradients and quadrupole couplings", "method": {"name": "r²SCAN", "program": "dft", "known_error": "In our tests on 74 crystals, 83 quadrupole couplings of various elements lay typically 10% from the measured ones, and within 25% four times in five, though small ones can be far off."}, "notes": ["The gradients are for atoms at rest. Vzz is the tensor's principal value of largest size. A coupling is the size of eQVzz/h, for the isotope's tabulated quadrupole moment Q (Stone, IAEA, INDC(NDS)-0833, 2021). A site's number counts its element's sites in the structure's order."], "caution": "Some of these results are doubtful; see the notes after them.", "values": {"sites": {"La": {"Vzz_1e21_V_per_m2": -3.01, "asymmetry": 0.0, "isotope": "139La", "quadrupole_coupling_size_MHz": 15.0, "highest_NQR_line_MHz": 3.22}, "Rh": {"Vzz_1e21_V_per_m2": -0.51, "asymmetry": 0.92}, "As1": {"Vzz_1e21_V_per_m2": 0.17, "asymmetry": 0.0, "Vzz_axis": "along c", "isotope": "75As", "quadrupole_coupling_size_MHz": 1.29, "highest_NQR_line_MHz": 0.643}, "As2": {"Vzz_1e21_V_per_m2": 0.87, "asymmetry": 0.0, "Vzz_axis": "along c", "isotope": "75As", "quadrupole_coupling_size_MHz": 6.52, "highest_NQR_line_MHz": 3.26}}}, "structure": {"cell": {"a": 4.048, "c": 8.705}, "sites": [["La", "1a", 0, 0, 0], ["Rh", "4i", 0, 0.5, 0.3345], ["As", "1b", 0, 0, 0.5], ["As", "2h", 0.5, 0.5, 0.1803]], "relaxed_in": "r²SCAN", "starting_structure": "a calculated one from the Alexandria database"}, "ground_state": {"method": "r²SCAN", "program": "dft", "energy_above_hull_meV_per_atom": 49, "magnetic_order": "none"}, "notes_on_the_results": {"notes": ["By Löwdin's projections, As1's p orbital along the axis of Vzz holds 1.14 electrons, and the two across it 1.15 each on average; As2's p orbital along the axis of Vzz holds 1.16 electrons, and the two across it 1.19 each on average. These counts move charge from anions to cations, so they compare only between sites with like neighbours, and to about 0.03 electron. In our tests an imbalance of under 0.2 electron followed the gradient poorly.", "At La and Rh, a coarser mesh of k-points may change the gradient by up to a quarter, or by 0.04 × 10²¹ V/m² where it is small.", "Where the asymmetry is near 1, Vzz's sign and axis say little."]}, "run_times": {"this_property": ["r²SCAN single point with electric field gradients (8 atoms, 2,700 k-points): 16 s on 16 vCPUs (AMD EPYC).", "r²SCAN single point with electric field gradients (8 atoms, 1,210 k-points): 27 s on 4 vCPUs (AMD EPYC).", "r²SCAN single point (8 atoms, 576 k-points): 28 s on 4 vCPUs (AMD EPYC).", "Together these used 7.9 vCPU-minutes."]}}